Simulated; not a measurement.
{"formula": "VNi9In2", "space_group": "P4/mmm", "property": "relaxed structure and formation energy", "method": {"name": "r²SCAN", "program": "dft", "known_error": "On magnetic metals in our tests, it missed measured formation enthalpies by 0.08 eV per atom and volumes by 2% on average. Its competing phases and elements may have used any of our builds. Put on one zero, their energies agreed within 0.13 meV per atom in nine of ten, but about one magnetic run in fifty ended in another state."}, "notes": ["A learned potential took the relaxation's first steps, and DFT finished it. No distortion of lower symmetry was looked for, except any that an order of spins or orbitals brings, so the crystal may be unstable against one.", "The hull is built from a list of measured and predicted phases of these elements, in the same method. Most of those were relaxed by a learned potential and then loosely by DFT, which in a few left the potential's cell as it was.", "In our tests the cohesive energies of 22 transition metals missed by 0.4 eV per atom on average, and a compound carries its elements' errors in proportion.", "The states at the Fermi level are averaged over about 0.1 eV.", "A label such as Ni1 counts that element's sites, in the structure's order.", "The formation energy is relative to bcc V, ferromagnetic fcc Ni and tetragonal In.", "Our list of phases has no other structure of this formula, so none was compared."], "caution": "Some of these results are doubtful; see the notes after them.", "structure": {"cell": {"a": 3.639, "c": 10.867}, "sites": [["V", "1a", 0, 0, 0], ["Ni", "1c", 0.5, 0.5, 0], ["Ni", "2e", 0, 0.5, 0.5], ["Ni", "2h", 0.5, 0.5, 0.3274], ["Ni", "4i", 0, 0.5, 0.1508], ["In", "2g", 0, 0, 0.3279]], "relaxed_in": "r²SCAN", "before_relaxation": {"source": "a guess, made by putting other elements into another crystal's structure, and relaxing or resizing it with learned potentials", "space_group": "P4/mmm", "cell": {"a": 3.638, "c": 10.889}, "sites": [["V", "1a", 0, 0, 0], ["Ni", "1c", 0.5, 0.5, 0], ["Ni", "2e", 0, 0.5, 0.5], ["Ni", "2h", 0.5, 0.5, 0.3278], ["Ni", "4i", 0, 0.5, 0.1511], ["In", "2g", 0, 0, 0.328]]}}, "values": {"formation_energy_eV_per_atom": -0.122, "energy_above_hull_meV_per_atom": 27, "cohesive_energy_eV_per_atom": 4.4, "band_gap_eV": 0.0, "states_at_fermi_level_per_eV_per_atom": 0.55, "unenhanced_sommerfeld_coefficient_mJ_per_K2_per_mol_of_atoms": 1.29, "density_g_per_cm3": 9.33, "volume_Å3_per_atom": 11.99, "magnetic_order": "ferromagnetic", "kind_of_order_is_decided_in_this_method": false, "net_moment_μB_per_formula_unit": 0.73, "dimensions_of_bonding": 3, "is_polar": false, "nearest_neighbours_Å": {"Ni–Ni": 2.45, "V–Ni": 2.45, "Ni–In": 2.57}, "neighbours": {"V": "12 Ni (8 at 2.45 and 4 at 2.57 Å) [cuboctahedron]", "Ni1": "8 Ni at 2.45 Å and 4 V at 2.57 Å [cuboctahedron]", "Ni2": "8 Ni (4 at 2.57 and 4 at 2.61 Å) and 4 In at 2.61 Å [cuboctahedron]", "Ni3": "4 In at 2.57 Å and 8 Ni (4 at 2.61 and 4 at 2.64 Å) [cuboctahedron]", "Ni4": "2 V at 2.45 Å, 8 Ni (2 at 2.45, 4 at 2.57 and 2 at 2.64 Å) and 2 In at 2.65 Å [cuboctahedron]", "In": "12 Ni (4 at 2.57, 4 at 2.61 and 4 at 2.65 Å) [cuboctahedron]"}, "shortest_distances_of_other_pairs_Å": {"V–In": 3.56, "V–V": 3.64, "In–In": 3.64}, "lowest_mixture_of_other_formulas": [{"formula": "NiIn", "space_group": "P6/mmm", "share_of_atoms": 0.333, "formation_energy_eV_per_atom": -0.222, "structure_is_from": "the Materials Project"}, {"formula": "VNi3", "space_group": "I4/mmm", "share_of_atoms": 0.333, "formation_energy_eV_per_atom": -0.223, "structure_is_from": "the Materials Project"}, {"formula": "Ni", "share_of_atoms": 0.333}], "energy_above_that_mixture_meV_per_atom": 27}, "notes_on_the_results": {"notes": ["The relaxed crystal is itself among the listed phases, one built by analogy with a form of VNi₉Al₂.", "The magnetic order is undecided, since the lowest states are too close to rank with confidence. DFT often gives a metal weak moments that the real one lacks, so this one's may not be real."]}, "run_times": {"relaxation_and_ground_state": ["The learned potential PET-OMat, first guess at the structure, which DFT may not use (12 atoms): 9 s on 4 vCPUs (AMD EPYC).", "r²SCAN single point, 5 runs (12 atoms): from 10 s (324 k-points, light settings) to 23 s (400 k-points, spin-polarised, light settings) on 4 vCPUs (AMD EPYC), summing to 88 s.", "r²SCAN single point, 12 runs (spin-polarised): from 14 s (12 atoms, 588 k-points) to 1.7 min (48 atoms, 96 k-points, light settings) on 16 vCPUs (AMD EPYC), summing to 9.3 min.", "r²SCAN relaxation (12 atoms, 256 k-points, spin-polarised, 5 steps): 15 s on 16 vCPUs (AMD EPYC).", "r²SCAN single point with band energies (12 atoms, 784 k-points, bands at 156 k-points, spin-polarised): 28 s on 16 vCPUs (AMD EPYC).", "Together these used 2.8 vCPU-hours."]}}